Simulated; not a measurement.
{"formula": "V2Ni9Al", "space_group": "P4/mmm", "property": "electric field gradients and quadrupole couplings", "method": {"name": "r²SCAN", "program": "our DFT code", "known_error": "In our tests on 74 crystals, none a known magnet or with a U, 83 quadrupole couplings lay typically 10% from the measured ones, but small ones can be far off, and in four salts with nearly degenerate d orbitals Fe's Mössbauer splittings were mostly 1.6 to 3 times too large."}, "notes": ["The gradients are for atoms at rest. Vzz is the tensor's principal value of largest size. A coupling is the size of eQVzz/h, for the isotope's tabulated quadrupole moment Q (Stone, IAEA, INDC(NDS)-0833, 2021). A site's number counts its element's sites in the structure's order.", "The gradient at Ni1, Ni2, Ni3 and Ni4 is less sure than the known error says. In our repeats of gradients over 0.3 × 10²¹ V/m² that passed our other checks, our DFT code's and VASP's sizes differed by over a quarter at 17 of 48 sites of Ni and 12 of 44 of Ir, against 4% of all others.", "The gradients are those of the magnetic state, whose order, uneven filling of the orbitals or slight distortion can give a site a gradient or an asymmetry that the structure's symmetry forbids. Where it makes a site's atoms differ, the largest is given. An NQR line leaves out the hyperfine field of that order, which would split it.", "The remaining notes are on the crystal's structure and ground state.", "r²SCAN can give a metal moments that are too large, or that the real one lacks, and can choose the wrong order."], "caution": "Some of these results are doubtful; see the notes after them.", "values": {"sites": {"V": {"Vzz_1e21_V_per_m2": 1.25, "asymmetry": 0.0, "isotope": "51V", "quadrupole_coupling_size_MHz": 1.57, "highest_NQR_line_MHz": 0.337}, "Ni1": {"Vzz_1e21_V_per_m2": -2.87, "asymmetry": 0.0, "isotope": "61Ni", "quadrupole_coupling_size_MHz": 11.2, "highest_NQR_line_MHz": 5.61}, "Ni2": {"Vzz_1e21_V_per_m2": -3.18, "asymmetry": 0.01, "isotope": "61Ni", "quadrupole_coupling_size_MHz": 12.5, "highest_NQR_line_MHz": 6.23}, "Ni3": {"Vzz_1e21_V_per_m2": -3.42, "asymmetry": 0.0, "isotope": "61Ni", "quadrupole_coupling_size_MHz": 13.4, "highest_NQR_line_MHz": 6.71}, "Ni4": {"Vzz_1e21_V_per_m2": -3.53, "asymmetry": 0.26, "isotope": "61Ni", "quadrupole_coupling_size_MHz": 13.8, "highest_NQR_line_MHz": 6.99}, "Al": {"Vzz_1e21_V_per_m2": 0.06, "asymmetry": 0.0, "Vzz_axis": "along c", "isotope": "27Al", "quadrupole_coupling_size_MHz": 0.201, "highest_NQR_line_MHz": 0.06}}}, "structure": {"cell": {"a": 3.518, "c": 10.571}, "sites": [["V", "2g", 0, 0, 0.3301], ["Ni", "1c", 0.5, 0.5, 0], ["Ni", "2e", 0, 0.5, 0.5], ["Ni", "2h", 0.5, 0.5, 0.3348], ["Ni", "4i", 0, 0.5, 0.17], ["Al", "1a", 0, 0, 0]], "relaxed_in": "r²SCAN", "starting_structure": "a calculated one from the Alexandria database"}, "ground_state": {"method": "r²SCAN", "program": "our DFT code", "energy_above_hull_meV_per_atom": 24, "magnetic_order": "antiferromagnetic", "kind_of_order_is_decided_in_this_method": false}, "notes_on_the_results": {"notes": ["By Löwdin's projections, Al's p orbital along the axis of Vzz holds 0.92 electrons, and the two across it 0.86 each on average. These counts move charge from anions to cations, so they compare only between sites with like neighbours, and to about 0.03 electron. In our tests an imbalance of under 0.2 electron followed the gradient poorly.", "At V, Ni1, Ni2, Ni3 and Ni4, a coarser mesh of k-points may change the gradient by up to a quarter, or by 0.04 × 10²¹ V/m² where it is small.", "The remaining notes are on the crystal's structure and ground state.", "The magnetic order is undecided, since the lowest states are too close to rank with confidence."]}, "run_times": {"this_property": ["Our DFT code, r²SCAN single point with electric field gradients, 2 runs (24 atoms, spin-polarised): 39 s (392 k-points) and 68 s (800 k-points) on 16 vCPUs (AMD EPYC).", "Our DFT code, r²SCAN single point (24 atoms, 400 k-points, spin-polarised): 59 s on 16 vCPUs (AMD EPYC).", "Together these used 44 vCPU-minutes."]}}